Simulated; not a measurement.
{"material": "amorphous SiO₂/largely crystalline HfO₂ with an oxide layer of 75% Ca and 25% Na", "family": "dipole layers between amorphous silica and largely crystalline hafnia", "design": {"dopant": "Ca", "codopant": "Na", "share": 25}, "added_cations_1e14_per_cm2": {"Ca": 5.44, "Na": 1.81}, "method": "Learned potentials made this structure. NEP89 quenched the two films, and PET-MAD relaxed them, and then, with every mass set to 25 u, melted the middle of the stack at 5000 K, held it at 3200 K for 4.5 ps, cooled it to 1400 K in 9 ps and then to 100 K, and relaxed it. r²SCAN at 500 eV (PAW, Γ point, dipole correction) then relaxed it for up to 12 steps, towards 0.12 eV/Å. Atoms tagged 0 stayed where the potentials put them, and those tagged 2 moved as one body. The undoped stacks' and crystalline oxides' values were calculated beforehand in the DFT code, with the same PAW files. A threshold shift is the vacuum step of a blank, which is the same stack with a layer of HfO₂, less this stack's.", "check_against_measurements": "This method missed its check: for six elements, differences between mean shifts were 0.32 V off, where 0.25 was allowed and predicting no change gives 0.44. That supports a large change's direction, and not its size. The other quantities are unchecked. No measured shift was compared for Ca. No measured shift was compared for Na.", "limits": "There is no silicon channel, gate metal or fixed charge, and the layer was put at the interface by hand. The potentials have no explicit long-range electrostatics. PET-MAD's energies favour large dipoles more than r²SCAN's do, so it probably exaggerates differences between layers. The slab's free faces can set its gap. The melt's height is fixed by an assumed volume for each oxide, which the added thickness mostly repeats.", "note": "This is one small glass. Its step scatters from glass to glass by 0.6 to 1.2 V, depending on the layer, so only the mean of many is a prediction. A state's shares are as the DFT code divides it among the atoms, and another division would give other shares.", "zero_of_the_shifts": "The blank only adds HfO₂ to HfO₂, which should shift nothing, yet its vacuum step lies 0.26 ± 0.05 V from that of the stack with no layer, for an unknown cause. So the zero of these shifts is unsure by about that much, and those from the blank were mostly more negative than the measured ones.", "threshold_shift_of_all_cells_V": {"mean": -1.138, "standard_error": 0.086, "cells": 128, "mean_from_the_stack_with_no_layer": -0.874}, "r2SCAN": {"vacuum_step_hafnia_less_silica_eV": 1.105, "slab_gap_eV": 2.912, "highest_filled_state_shares": {"O": 0.95, "Si": 0.0, "Hf": 0.05, "Ca": 0.01, "Na": 0.0}, "lowest_empty_state_shares": {"O": 0.7, "Si": 0.21, "Hf": 0.01, "Ca": 0.08, "Na": 0.01}, "threshold_shift_V": -3.104, "largest_force_left_eV_per_angstrom": 1.016, "dopants": {"Ca": {"effective_coordination_number": 4.52, "oxygen_bond_angstrom": 2.31, "share_of_its_oxygens_on_Si": 0.32, "share_of_its_oxygens_on_Hf": 0.72}, "Na": {"effective_coordination_number": 2.76, "oxygen_bond_angstrom": 2.288, "share_of_its_oxygens_on_Si": 0.5, "share_of_its_oxygens_on_Hf": 0.5}}, "Si_O_Si_bridges": 45, "oxygens_on_one_Si": 6, "O_O_bonds": 0}, "HSE06_on_that_structure": {"vacuum_step_hafnia_less_silica_eV": 1.111, "slab_gap_eV": 3.859}, "structure_from_the_learned_potentials": {"cell_angstrom": [10.5, 10.5, 28.0], "elements": "O O O O Si O O Si O O O Si O O Si O O Si O O O O O O O O O O Si O Si O Si O O Si O Si O O O O Si O Si O O Si O O Si Si Si O O Si O O O O O Si Si O Si Si O Si Si Si O O O O O O O O O O O Hf Hf O Hf Hf O O O O O O O O O O O O O Hf O Hf O Hf O O O Hf O O O O Hf O O O O O Hf O Hf O Hf Hf Hf Hf Hf Hf Hf Hf O O O Hf Hf O O Hf O O O Hf O Hf O Ca Ca Ca Na O O O Ca O Na O Ca Ca O", "tags": "101111010100111100110011010010011000100010010101010101110000000101001001112111112221212111222121222222121211122211112212112111112122122222221112111111111111111", "positions_angstrom": [[1.073, 1.76, 9.776], [8.316, 8.392, 5.212], [5.194, 3.6, 11.334], [2.292, 8.238, 11.057], [1.521, 2.358, 11.219], [8.845, 4.765, 12.017], [6.318, 6.711, 5.034], [4.121, 3.525, 10.168], [1.421, 1.264, 5.287], [6.297, 0.697, 10.179], [6.534, 1.057, 5.712], [5.37, 5.598, 5.725], [3.963, 9.959, 9.963], [4.093, 4.963, 9.343], [8.669, 8.91, 11.255], [0.077, 2.846, 11.84], [9.181, 1.003, 5.354], [1.27, 0.757, 8.584], [8.005, 10.202, 11.992], [8.037, 2.189, 11.636], [0.269, 9.429, 5.488], [5.67, 9.144, 5.52], [8.306, 7.51, 11.962], [3.289, 7.499, 8.852], [2.613, 5.385, 7.328], [6.598, 5.744, 11.193], [7.86, 4.992, 7.89], [8.038, 2.604, 7.07], [5.553, 4.98, 12.272], [3.978, 0.631, 5.488], [2.709, 4.539, 5.944], [9.016, 6.165, 9.847], [2.779, 8.872, 9.648], [3.137, 3.019, 6.241], [5.168, 0.045, 7.786], [8.206, 8.943, 8.112], [1.495, 9.697, 9.097], [0.126, 0.5, 5.871], [1.202, 4.577, 5.352], [2.591, 0.856, 7.658], [2.572, 3.562, 10.838], [9.595, 8.329, 7.534], [6.825, 8.054, 5.795], [4.212, 5.838, 12.379], [2.78, 1.459, 6.156], [4.287, 2.134, 9.342], [8.992, 4.563, 5.55], [8.164, 6.046, 11.267], [10.44, 6.802, 5.56], [5.749, 0.957, 12.788], [10.389, 5.257, 6.033], [1.051, 8.252, 12.189], [3.793, 6.082, 8.169], [10.276, 9.129, 11.513], [9.318, 3.614, 9.677], [6.897, 0.952, 11.698], [3.939, 5.173, 5.056], [8.042, 10.459, 7.547], [7.034, 8.044, 7.424], [0.086, 0.824, 7.483], [4.993, 6.322, 7.126], [9.786, 8.22, 5.918], [7.77, 4.099, 6.54], [8.225, 8.941, 9.711], [9.235, 4.966, 8.759], [4.942, 0.61, 9.294], [6.305, 4.276, 5.882], [5.329, 0.082, 6.163], [9.114, 3.354, 11.281], [7.97, 1.132, 6.435], [10.423, 5.112, 7.667], [0.779, 6.729, 12.481], [5.209, 7.054, 19.192], [7.463, 5.932, 17.452], [5.918, 7.036, 22.912], [7.739, 8.706, 17.531], [4.867, 1.793, 17.218], [7.316, 3.551, 18.765], [4.82, 0.05, 19.281], [6.19, 4.544, 13.651], [8.681, 1.785, 21.15], [1.961, 8.782, 22.539], [4.547, 0.033, 21.439], [2.85, 0.104, 15.381], [9.794, 3.535, 21.439], [6.069, 5.13, 18.748], [5.959, 5.28, 20.956], [10.309, 8.784, 17.053], [2.157, 3.527, 19.077], [7.648, 1.526, 17.09], [8.36, 7.031, 22.965], [3.108, 0.032, 22.963], [3.432, 5.283, 21.151], [2.034, 1.299, 12.263], [0.667, 7.035, 22.911], [2.31, 1.744, 17.387], [5.918, 3.532, 22.914], [0.71, 8.781, 20.954], [3.108, 3.532, 22.966], [1.96, 5.282, 22.538], [8.359, 0.032, 22.963], [7.213, 8.782, 22.54], [4.927, 9.052, 17.18], [1.961, 1.78, 22.539], [1.939, 7.04, 19.033], [0.709, 5.283, 20.952], [2.138, 0.049, 19.178], [1.045, 8.833, 18.882], [2.33, 9.004, 17.299], [3.431, 1.784, 21.15], [8.683, 8.782, 21.15], [8.68, 5.284, 21.149], [9.056, 7.09, 17.556], [2.836, 3.203, 15.406], [2.291, 5.134, 17.218], [10.337, 1.53, 17.283], [8.359, 3.534, 22.966], [5.959, 1.774, 20.957], [1.408, 9.091, 15.487], [0.708, 1.774, 20.955], [3.502, 3.52, 17.432], [0.139, 0.233, 14.952], [7.211, 1.781, 22.541], [6.08, 8.923, 18.774], [3.609, 0.093, 17.578], [0.997, 5.224, 18.786], [0.972, 1.829, 18.948], [1.206, 1.86, 15.655], [4.546, 3.534, 21.443], [6.287, 1.841, 18.705], [3.108, 7.032, 22.964], [5.959, 8.78, 20.956], [10.141, 3.532, 19.253], [9.797, 0.034, 21.437], [7.211, 5.282, 22.541], [3.431, 8.783, 21.149], [0.668, 3.534, 22.908], [4.546, 7.034, 21.44], [5.919, 0.034, 22.912], [0.667, 0.033, 22.911], [10.045, 10.466, 19.308], [8.788, 0.031, 17.688], [4.797, 3.505, 19.264], [9.797, 7.033, 21.437], [10.237, 5.54, 17.098], [10.284, 0.573, 12.899], [1.337, 5.144, 15.181], [3.493, 7.042, 17.269], [6.221, 5.8, 15.425], [7.356, 0.094, 19.139], [2.033, 7.277, 15.297], [9.848, 7.115, 19.313], [3.609, 0.069, 13.252], [1.584, 9.241, 13.325], [5.246, 2.727, 14.634], [4.929, 4.991, 17.091], [2.453, 5.897, 11.296], [8.976, 3.47, 17.133], [0.008, 3.288, 15.181]]}, "structure_after_r2SCAN": {"cell_angstrom": [10.5, 10.5, 28.0], "elements": "O O O O Si O O Si O O O Si O O Si O O Si O O O O O O O O O O Si O Si O Si O O Si O Si O O O O Si O Si O O Si O O Si Si Si O O Si O O O O O Si Si O Si Si O Si Si Si O O O O O O O O O O O Hf Hf O Hf Hf O O O O O O O O O O O O O Hf O Hf O Hf O O O Hf O O O O Hf O O O O O Hf O Hf O Hf Hf Hf Hf Hf Hf Hf Hf O O O Hf Hf O O Hf O O O Hf O Hf O Ca Ca Ca Na O O O Ca O Na O Ca Ca O", "tags": "101111010100111100110011010010011000100010010101010101110000000101001001112111112221212111222121222222121211122211112212112111112122122222221112111111111111111", "positions_angstrom": [[1.084, 1.897, 9.632], [8.316, 8.392, 5.212], [5.256, 3.651, 11.304], [2.435, 8.346, 11.182], [1.543, 2.333, 11.125], [8.999, 4.816, 11.963], [6.318, 6.711, 5.034], [4.148, 3.546, 10.179], [1.421, 1.264, 5.287], [6.426, 0.701, 10.055], [6.534, 1.057, 5.712], [5.37, 5.598, 5.725], [4.053, 9.972, 9.991], [4.117, 4.965, 9.321], [8.808, 8.959, 11.242], [0.118, 2.772, 11.823], [9.181, 1.003, 5.354], [1.27, 0.757, 8.584], [8.148, 10.273, 11.919], [8.026, 2.294, 11.532], [0.269, 9.429, 5.488], [5.67, 9.144, 5.52], [8.433, 7.548, 11.944], [3.291, 7.514, 8.87], [2.613, 5.385, 7.328], [6.7, 5.786, 11.1], [7.86, 4.992, 7.89], [8.038, 2.604, 7.07], [5.704, 5.015, 12.237], [3.978, 0.631, 5.488], [2.709, 4.539, 5.944], [9.076, 6.198, 9.802], [2.835, 8.891, 9.709], [3.137, 3.019, 6.241], [5.168, 0.045, 7.786], [8.206, 8.943, 8.112], [1.552, 9.73, 9.152], [0.126, 0.5, 5.871], [1.202, 4.577, 5.352], [2.591, 0.856, 7.658], [2.603, 3.572, 10.836], [9.595, 8.329, 7.534], [6.825, 8.054, 5.795], [4.35, 5.845, 12.42], [2.78, 1.459, 6.156], [4.331, 2.136, 9.364], [8.992, 4.563, 5.55], [8.263, 6.087, 11.242], [10.44, 6.802, 5.56], [5.858, 0.95, 12.617], [10.389, 5.257, 6.033], [1.136, 8.38, 12.295], [3.793, 6.082, 8.169], [10.403, 9.166, 11.489], [9.379, 3.628, 9.657], [7.037, 0.974, 11.578], [3.939, 5.173, 5.056], [8.042, 10.459, 7.547], [7.034, 8.044, 7.424], [0.086, 0.824, 7.483], [4.993, 6.322, 7.126], [9.786, 8.22, 5.918], [7.77, 4.099, 6.54], [8.294, 8.943, 9.704], [9.235, 4.966, 8.759], [5.008, 0.63, 9.289], [6.305, 4.276, 5.882], [5.329, 0.082, 6.163], [9.189, 3.371, 11.264], [7.97, 1.132, 6.435], [10.423, 5.112, 7.667], [0.921, 6.856, 12.646], [6.784, 7.666, 19.099], [8.976, 6.366, 17.368], [7.482, 7.665, 22.851], [9.235, 9.272, 17.412], [6.269, 2.368, 17.165], [8.802, 4.138, 18.805], [6.412, 0.7, 19.276], [6.548, 4.563, 13.478], [10.244, 2.414, 21.089], [3.524, 9.41, 22.478], [6.111, 0.662, 21.378], [3.345, 0.808, 14.611], [11.358, 4.164, 21.378], [7.526, 5.714, 18.691], [7.523, 5.908, 20.895], [11.772, 9.182, 17.094], [3.659, 4.135, 18.934], [9.089, 2.198, 16.943], [9.924, 7.66, 22.904], [4.672, 0.661, 22.902], [4.996, 5.912, 21.09], [2.123, 1.177, 11.988], [2.231, 7.663, 22.85], [3.717, 2.218, 17.266], [7.482, 4.161, 22.853], [2.274, 9.41, 20.893], [4.672, 4.161, 22.906], [3.524, 5.911, 22.478], [9.923, 0.661, 22.902], [8.776, 9.41, 22.479], [6.354, 9.709, 17.204], [3.525, 2.409, 22.478], [3.494, 7.726, 18.886], [2.273, 5.912, 20.892], [3.689, 0.646, 19.237], [2.55, 9.481, 18.829], [3.722, 9.834, 17.072], [4.995, 2.413, 21.089], [10.246, 9.411, 21.089], [10.244, 5.912, 21.088], [10.484, 7.616, 17.565], [4.054, 3.763, 15.403], [3.799, 5.816, 17.116], [11.726, 2.398, 17.287], [9.923, 4.163, 22.905], [7.522, 2.403, 20.896], [2.455, 9.618, 15.491], [2.272, 2.402, 20.894], [4.941, 4.115, 17.322], [0.746, 0.663, 15.499], [8.775, 2.41, 22.48], [7.644, 9.551, 18.708], [5.095, 0.736, 17.735], [2.517, 5.882, 18.715], [2.45, 2.467, 18.887], [2.435, 2.42, 15.584], [6.11, 4.163, 21.382], [7.794, 2.436, 18.633], [4.672, 7.661, 22.903], [7.523, 9.409, 20.895], [11.681, 4.217, 19.21], [11.361, 0.662, 21.376], [8.775, 5.911, 22.48], [4.995, 9.411, 21.088], [2.232, 4.163, 22.848], [6.11, 7.663, 21.379], [7.482, 0.662, 22.851], [2.231, 0.662, 22.85], [11.585, 11.085, 19.121], [10.323, 0.712, 17.394], [6.284, 4.107, 19.199], [11.361, 7.662, 21.376], [11.74, 6.142, 17.019], [10.706, 0.709, 13.427], [2.752, 5.696, 15.134], [4.982, 7.734, 17.124], [7.588, 5.577, 15.193], [8.911, 0.723, 18.938], [3.381, 7.998, 15.008], [11.39, 7.632, 19.27], [3.864, -0.089, 12.71], [1.526, 9.409, 13.46], [5.668, 2.599, 14.355], [6.394, 5.541, 17.013], [2.481, 5.883, 11.502], [10.358, 4.196, 17.21], [1.365, 3.825, 14.81]]}, "run_times": ["melt and quench of 2 cells with the learned potential PET-MAD, 64 runs (159 atoms): 2,047 to 5,089 s each on 4 vCPUs (AMD EPYC, Intel Xeon).", "r²SCAN relaxation, 128 runs (159 atoms): 94 to 1,174 s each on 16 vCPUs (AMD EPYC, Intel Xeon).", "HSE06 single point, 4 runs (159 atoms): 416 to 817 s each on 16 vCPUs (AMD EPYC, Intel Xeon)."]}